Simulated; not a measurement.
{"formula": "La5S7", "space_group": "C2/m", "property": "electric field gradients and quadrupole couplings", "method": {"name": "r²SCAN+rVV10", "program": "dft", "known_error": "In our tests on 74 crystals, 83 quadrupole couplings of various elements lay typically 10% from the measured ones, and within 25% four times in five, though small ones can be far off."}, "notes": ["The gradients are for atoms at rest. Vzz is the tensor's principal value of largest size. A coupling is the size of eQVzz/h, for the isotope's tabulated quadrupole moment Q (Stone, IAEA, INDC(NDS)-0833, 2021). A site's number counts its element's sites in the structure's order."], "caution": "Some of these results are doubtful; see the notes after them.", "structure": {"cell": {"a": 13.712, "b": 4.044, "c": 12.016, "beta": 105.53}, "sites": [["La", "2a", 0, 0, 0], ["La", "4i", 0.1119, 0, 0.4209], ["La", "4i", 0.3016, 0, 0.1899], ["S", "2d", 0, 0.5, 0.5], ["S", "4i", 0.045, 0, 0.7851], ["S", "4i", 0.2612, 0, 0.6487], ["S", "4i", 0.3409, 0, 0.9498]], "relaxed_in": "r²SCAN+rVV10", "starting_structure": "a calculated one from the Alexandria database"}, "values": {"sites": {"La1": {"Vzz_1e21_V_per_m2": -8.69, "asymmetry": 0.21, "Vzz_axis": "at 25° to its shortest bond (to S)", "isotope": "139La", "quadrupole_coupling_size_MHz": 43.3, "highest_NQR_line_MHz": 9.24}, "La2": {"Vzz_1e21_V_per_m2": -2.79, "asymmetry": 0.62, "Vzz_axis": "at 45° to its shortest bond (to S)", "isotope": "139La", "quadrupole_coupling_size_MHz": 13.9, "highest_NQR_line_MHz": 2.85}, "La3": {"Vzz_1e21_V_per_m2": -8.49, "asymmetry": 0.67, "Vzz_axis": "along b", "isotope": "139La", "quadrupole_coupling_size_MHz": 42.3, "highest_NQR_line_MHz": 8.63}, "S1": {"Vzz_1e21_V_per_m2": 1.92, "asymmetry": 0.24, "isotope": "33S", "quadrupole_coupling_size_MHz": 3.23, "highest_NQR_line_MHz": 1.63}, "S2": {"Vzz_1e21_V_per_m2": -1.9, "asymmetry": 0.29, "isotope": "33S", "quadrupole_coupling_size_MHz": 3.19, "highest_NQR_line_MHz": 1.62}, "S3": {"Vzz_1e21_V_per_m2": -1.93, "asymmetry": 0.02, "isotope": "33S", "quadrupole_coupling_size_MHz": 3.24, "highest_NQR_line_MHz": 1.62}, "S4": {"Vzz_1e21_V_per_m2": -0.78, "asymmetry": 0.04, "isotope": "33S", "quadrupole_coupling_size_MHz": 1.31, "highest_NQR_line_MHz": 0.657}}}, "ground_state": {"method": "r²SCAN+rVV10", "program": "dft", "energy_above_hull_meV_per_atom": 38, "magnetic_order": "none"}, "notes_on_the_results": {"notes": ["At S1, S2, S3 and S4, a coarser mesh of k-points may change the gradient by up to a quarter, or by 0.04 × 10²¹ V/m² where it is small."]}, "run_times": {"this_property": ["r²SCAN+rVV10 single point with electric field gradients, 2 runs (12 atoms): 16 s (288 k-points) and 22 s (640 k-points) on 16 vCPUs (AMD EPYC)."]}}